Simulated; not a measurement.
{"title": "On fluorinated wurtzite ZnO(10-10), with 11.9 F per nm², one Zn atom takes 2 acnac in exchange for the surface's halide", "sort": "ligand exchange", "process": "A model of a step in thermal atomic layer etching. Materials and reagents are varied systematically, so this pair needn't be a known or workable etch.", "surface": "fluorinated wurtzite ZnO(10-10), with 11.9 F per nm². The reacting atom is one of the top Zn atoms, chosen for its bonds to F. It starts with 4 F and 1 O as neighbours, of which no F is terminal.", "notation": "Each energy is that of its equation's right side less the left, so it's negative where energy is released. What isn't in square brackets is a gas. acnac is 4-iminopent-2-en-2-olate.", "series": [{"series": "On fluorides and fluorinated surfaces, a metal atom takes 2 acnac in exchange for the surface's halide", "what_changes": "the surface", "here": "fluorinated wurtzite ZnO(10-10), with 11.9 F per nm²"}, {"series": "On fluorinated wurtzite ZnO(10-10), with 11.9 F per nm², one Zn atom takes 2 of an anionic ligand in exchange for the surface's halide", "what_changes": "the ligand", "here": "acnac"}, {"series": "On fluorinated wurtzite ZnO(10-10), with 11.9 F per nm², one Zn atom takes one acnac after another", "what_changes": "their number", "here": 2}, {"series": "On fluorides and fluorinated surfaces, a metal atom takes as many acnac as its valence", "what_changes": "the surface", "here": "fluorinated wurtzite ZnO(10-10), with 11.9 F per nm²"}], "method": {"slab": "The slab was cut from the bulk crystal, with 4 bilayers, of which the lowest 2 are held. Some of the top layer's O were each exchanged for two F, at places that were sought with the learned potential PET-MAD and ranked in r²SCAN+rVV10. That layer is an oxyfluoride, with about a quarter of the F below the surface. Its back has the same ending, which is held too. For this record DFT relaxed all but the 72 held atoms of the slab's 144 (Zn₆₄O₄₈F₃₂), in a periodic cell of 12.23 by 12.23 Å at 116° (1.34 nm²) that is 32.5 Å high.", "dft": "Plane-wave PAW DFT in our DFT code, with a cutoff of 570 eV (around which the plane waves fade out), the Γ point alone, Gaussian smearing of 0.02 eV and a dipole correction. Each gas is one molecule in a box, at the same cutoff. Structures were converged on r²SCAN+rVV10's own forces, to 0.03 eV/Å unless a doubt says otherwise, by our optimiser, in which a learned potential only chooses the next point. Each energy is then a single point with a search for lower electronic states, magnetic ones included. The values in HSE06-D3(BJ), rev-vdW-DF2, RPBE and ωB97M-V are such single points on r²SCAN+rVV10's structures, and not those methods' own minima or saddles. RPBE has no dispersion term, so can put a state that dispersion binds, as it does a large adsorbed molecule, far too high.", "search": "Each changed surface was searched with the potential PET-MAD-S 1.6, learned from r²SCAN without spin, with D3(BJ) added, in 144 to 720 relaxations from random starts, short hot dynamics, ligands placed anew and hops of anions. Only forms in which every ligand is whole and bonded to the reacting atom, and no other metal atom has moved by over 1.6 Å, were counted. Those counts include a deeper search, from new starts and with more moves of anions, for the surface with 2 acnac on its Zn atom and 2 F fewer and the surface without its Zn atom and 2 F. The vacancy was also searched without the limit on moves, which gained 0.1 eV at most. More starts were then made from these states' forms and their relatives' (with other ligands, or more or fewer, on this slab or a like one), and most were first relaxed and ranked with a second learned potential. Such a start led DFT to the given form of [the surface with 1 acnac on its Zn atom and 1 F fewer] and [the surface with 2 acnac on its Zn atom and 2 F fewer]. This record's counts and times leave out that ranking, and the starts that weren't kept. Molecules' shapes and spins were searched with the learned potential OrbMol-v2. DFT relaxed the lowest one or few of each, and its own lowest is given. A lower form may exist."}, "known_errors": ["This sort missed our check against the temperatures at which chlorosilanes and TiCl₄ begin to etch fluoride powders, which tests only an order. Over 17 cases, the energy of an atom's whole removal from one flat face in r²SCAN+rVV10 put 28 of 38 like pairs (74%) in the measured order, where the mark was 75% and chance gives 50%. Those cases rest on seven slabs, and no other ligand or sort of surface was tested.", "A search with twice the effort and another seed led DFT to a form of one of the changed surfaces over 0.1 eV lower in 11 of 46 repeated cases (by up to 1.33 eV). Those repeats were made without any deeper search. On halides, slabs with 1.5 to 2.1 times the atoms changed 12 cases' energies by 0.076 eV on average (2.1% of their mean size), and by at most 0.22. VASP, on the same structures and where it found the same total moments, changed 26 cases' energies by 0.035 eV on average (1.3% of their mean size), and by at most 0.18. A finer k-mesh changed 24 cases' energies by 0.007 eV on average (0.2% of their mean size), and by at most 0.08.", "With two or more ligands on the atom, one search alone can miss a far lower form. ", "Molecules and crystals passed our check of the changes between like cases, against measured or tabulated enthalpies, which include the vibrations that these energies lack. r²SCAN+rVV10's mean errors, with their shares of the enthalpies' mean size, were 0.17 eV (5%) for 19 sublimations of halides, 0.10 eV (9%) for 13 gaseous dimers and adducts, 0.31 eV (33%) for 9 gas reactions that each exchange two to four F for Cl (half of it from InF₃ alone) and 0.33 eV (35%) for 4 reactions that form gaseous acetylacetonates. In the first two groups its values mostly lie above the enthalpies. On r²SCAN+rVV10's structures the four shares were 4, 8, 50 and 52% in HSE06-D3(BJ); 11, 10, 39 and 46% in rev-vdW-DF2; 43, 42, 41 and 53% in RPBE; 4, 5, 35 and 24% in ωB97M-V.", "Energies are electronic ones, extrapolated to no smearing, with no zero-point, thermal or entropy terms and no spin–orbit coupling. They hold for this slab and coverage, and the slab's size wasn't varied for this case.", "These are differences between minima. No barrier was calculated, nor any decomposition of the ligands, and each gas is the one written molecule, though some would condense or form larger ones."], "values": [{"quantity": "energy to take up the last ligand from its acid", "definition": "[the surface with 1 acnac on its Zn atom and 1 F fewer] + Hacnac → [the surface with 2 acnac on its Zn atom and 2 F fewer] + HF", "eV": {"r²SCAN+rVV10": -0.56, "HSE06-D3(BJ)": -0.61, "rev-vdW-DF2": -0.46, "ωB97M-V": -0.67}}, {"quantity": "energy for the atom to leave with its ligands", "definition": "[the surface with 2 acnac on its Zn atom and 2 F fewer] → [the surface without its Zn atom and 2 F] + Zn(acnac)₂", "eV": {"r²SCAN+rVV10": 3.4, "HSE06-D3(BJ)": 3.07, "rev-vdW-DF2": 2.63, "ωB97M-V": 3.44}}, {"quantity": "energy for the atom to leave as its plain halide", "definition": "[the starting surface] → [the surface without its Zn atom and 2 F] + ZnF₂", "eV": {"r²SCAN+rVV10": 2.76, "HSE06-D3(BJ)": 2.6, "rev-vdW-DF2": 2.21, "RPBE": 1.41, "ωB97M-V": 2.68}, "agreement": "The 4 methods with dispersion agree on the sign, and span 0.55 eV, or 20% of r²SCAN+rVV10's value. RPBE, without dispersion, has the same sign as r²SCAN+rVV10."}, {"quantity": "energy of the whole removal from this site", "definition": "[the starting surface] + 2 Hacnac → [the surface without its Zn atom and 2 F] + Zn(acnac)₂ + 2 HF", "eV": {"r²SCAN+rVV10": 1.79, "HSE06-D3(BJ)": 1.63, "rev-vdW-DF2": 1.52, "RPBE": 1.04, "ωB97M-V": 1.71}, "agreement": "The 4 methods with dispersion agree on the sign, and span 0.27 eV, or 15% of r²SCAN+rVV10's value. RPBE, without dispersion, has the same sign as r²SCAN+rVV10."}], "notes": ["With 1 acnac, 1 of the surface's own O has changed site. That state's energy includes this, on which the methods can differ much.", "With 1 acnac, the Zn atom has moved 4.7 Å from its site, and is already partly removed.", "With 2 acnac, 1 of the surface's own O has changed site. That state's energy includes this, on which the methods can differ much.", "With 2 acnac, the Zn atom has moved 4.6 Å from its site, and is already partly removed.", "Around the vacancy, 1 of the surface's own O has changed site. That state's energy includes this, on which the methods can differ much."], "states": {"about": "All of these are r²SCAN+rVV10's, unless a key names another method. An atom's number is its place in the cell, and a bonded neighbour is any atom within about 1.3 times the sum of the covalent radii. A slab's gap and edges are those of the whole thin slab at its k-points, surface states and underside included, so they aren't the material's own. Where a molecule has no bound empty level, its LUMO is a state of its box. The dipole is the whole cell's, and is positive where its positive end is on top. Numbers differ from state to state. Positions are those of the reacting atom, its ligands and their bonded neighbours, or of the atoms around a vacancy, with the vacuum along +z.", "each": [{"state": "the starting surface", "formula": "Zn₆₄O₄₈F₃₂", "bonded_neighbours_Å": {"Zn131": "F139 1.92, F144 1.94, F122 2.08, F107 2.23, O117 2.01"}, "bonds_that_tie_it_to_the_surface_Å": {"Zn131": [1.92, 1.94, 2.01, 2.08, 2.23]}, "bader_charges_e": {"Zn131": 1.46}, "gap_eV": {"r²SCAN+rVV10": 1.79, "HSE06-D3(BJ)": 3.08}, "band_edges_from_the_vacuum_eV": {"r²SCAN+rVV10": {"highest_filled": -7.93, "lowest_empty": -6.14}, "HSE06-D3(BJ)": {"highest_filled": -8.88, "lowest_empty": -5.8}}, "dipole_e_Å": -0.04, "positions_Å": "F107 -1.09 4.79 15.83; O117 0.61 7.13 16.27; F122 1.87 4.48 16.88; Zn131 0.19 5.58 17.47; F139 -0.90 4.21 18.26; F144 0.99 6.71 18.82"}, {"state": "the surface with 1 acnac on its Zn atom and 1 F fewer", "formula": "Zn₆₄C₅H₈NO₄₉F₃₁", "other_starts_relaxed_by_dft_lie_higher_by_eV": [0.41, 0.5, 0.66, 0.66], "bonded_neighbours_Å": {"Zn131": "F138 1.90, N150 1.90, O126 2.00, O144 2.03"}, "bonds_that_tie_it_to_the_surface_Å": {"Zn131": [1.9, 2.0]}, "ligands'_bonds_to_metal_atoms_Å": ["acnac: O144–Zn131 2.03, O144–Zn133 1.95, N150–Zn131 1.90"], "rise_from_its_starting_place_Å": 1.42, "bader_charges_e": {"Zn131": 1.35, "O144": -1.25, "N150": -1.28, "sum over the ligands": -0.5}, "gap_eV": {"r²SCAN+rVV10": 1.73, "HSE06-D3(BJ)": 2.63}, "dipole_e_Å": 1.11}, {"state": "the surface with 2 acnac on its Zn atom and 2 F fewer", "formula": "Zn₆₄C₁₀H₁₆N₂O₅₀F₃₀", "other_starts_relaxed_by_dft_lie_higher_by_eV": [0.39, 0.74, 0.76, 0.85], "bonded_neighbours_Å": {"Zn131": "N149 1.94, N164 1.95, O158 2.00, O126 2.03"}, "bonds_that_tie_it_to_the_surface_Å": {"Zn131": [2.03]}, "ligands'_bonds_to_metal_atoms_Å": ["acnac: O143–Zn130 1.96, O143–Zn133 2.05, N149–Zn131 1.94", "acnac: O158–Zn131 2.00, O158–Zn133 2.02, N164–Zn131 1.95"], "rise_from_its_starting_place_Å": 1.58, "bader_charges_e": {"Zn131": 1.29, "O143": -1.28, "N149": -1.29, "O158": -1.25, "N164": -1.29, "sum over the ligands": -1.11}, "gap_eV": {"r²SCAN+rVV10": 1.47, "HSE06-D3(BJ)": 2.4}, "band_edges_from_the_vacuum_eV": {"r²SCAN+rVV10": {"highest_filled": -5.55, "lowest_empty": -4.07}, "HSE06-D3(BJ)": {"highest_filled": -6.08, "lowest_empty": -3.67}}, "dipole_e_Å": 1.49, "positions_Å": "O126 -0.79 9.93 17.16; Zn130 3.51 11.10 17.35; Zn131 -0.04 9.87 19.05; Zn133 2.28 8.37 17.43; O143 2.98 9.80 18.72; C144 3.30 9.84 20.00; C145 4.39 8.91 20.41; C146 2.72 10.73 20.86; C147 1.78 11.74 20.45; C148 1.96 13.10 21.04; N149 0.84 11.52 19.58; H150 4.57 8.91 21.48; H151 5.31 9.20 19.89; H152 4.16 7.90 20.06; H153 3.17 10.84 21.84; H154 2.05 13.04 22.12; H155 1.14 13.77 20.76; H156 2.90 13.51 20.66; H157 0.29 12.35 19.38; O158 0.82 8.08 18.79; C159 0.25 6.94 19.11; C160 0.95 5.72 18.62; C161 -0.93 6.84 19.80; C162 -1.78 7.89 20.25; C163 -3.10 7.47 20.84; N164 -1.48 9.15 20.15; H165 2.02 5.78 18.83; H166 0.55 4.80 19.05; H167 0.82 5.67 17.53; H168 -1.29 5.83 19.98; H169 -2.94 6.77 21.66; H170 -3.67 8.33 21.19; H171 -3.68 6.95 20.08; H172 -2.25 9.75 20.44"}, {"state": "Hacnac", "formula": "C₅H₉NO", "bonded_neighbours_Å": {"H1": "N8 1.02"}, "bader_charges_e": {"H1": 0.51, "O2": -1.21, "N8": -1.28}}, {"state": "HF", "formula": "HF", "bonded_neighbours_Å": {"H1": "F2 0.92"}, "bader_charges_e": {"H1": 0.72, "F2": -0.72}}, {"state": "the surface without its Zn atom and 2 F", "formula": "Zn₆₃O₄₈F₃₀", "other_starts_relaxed_by_dft_lie_higher_by_eV": [0.12, 0.54, 0.57], "bonded_neighbours_Å": {"F141": "Zn113 2.04, Zn101 2.05, Zn132 2.16", "F122": "Zn110 1.92, Zn115 1.98", "Zn113": "O126 1.84, O97 1.94, F124 1.99, F141 2.04", "Zn112": "O127 1.84, O95 1.94, F124 1.99, F106 2.04", "Zn101": "O99 1.93, O79 1.94, O76 1.96, F141 2.05", "Zn135": "O128 1.86, O120 1.96, F139 1.93, F106 2.23", "Zn91": "O78 1.94, O96 1.94, O76 1.95, F106 2.04", "O117": "Zn90 1.93, Zn109 1.94, Zn132 1.97, Zn130 2.05"}, "gap_eV": {"r²SCAN+rVV10": 1.8, "HSE06-D3(BJ)": 3.09}, "dipole_e_Å": 0.03, "positions_Å": "Zn91 -0.54 4.08 14.19; Zn101 1.22 6.85 14.25; Zn112 -2.98 5.39 16.13; Zn113 -1.09 8.41 16.19; O117 2.30 10.07 16.04; F122 2.46 4.15 17.10; Zn135 -1.55 2.36 17.23; F141 0.70 7.43 16.14"}, {"state": "Zn(acnac)₂", "formula": "ZnC₁₀H₁₆N₂O₂", "bonded_neighbours_Å": {"Zn1": "N23 1.94, N8 1.94, O2 1.96, O17 1.96"}, "bader_charges_e": {"Zn1": 1.31, "O2": -1.24, "N8": -1.28, "O17": -1.24, "N23": -1.28}, "homo_lumo_gap_eV": {"r²SCAN+rVV10": 3.55, "HSE06-D3(BJ)": 4.37}, "positions_Å": "Zn1 10.62 9.35 10.44; O2 8.96 8.30 10.36; C3 8.04 8.39 11.23; C4 6.83 7.54 10.96; C5 8.07 9.19 12.38; C6 9.10 10.05 12.79; C7 8.87 10.85 14.04; N8 10.23 10.21 12.13; H9 7.13 6.50 10.86; H10 6.07 7.62 11.74; H11 6.39 7.84 10.01; H12 7.20 9.14 13.02; H13 8.41 10.23 14.82; H14 9.79 11.27 14.43; H15 8.17 11.67 13.83; H16 10.84 10.89 12.57; O17 10.74 10.57 8.92; C18 11.64 10.49 8.02; C19 11.52 11.49 6.90; C20 12.68 9.57 7.99; C21 12.94 8.55 8.93; C22 14.11 7.64 8.64; N23 12.22 8.34 10.01; H24 11.51 12.50 7.33; H25 12.32 11.41 6.17; H26 10.55 11.35 6.40; H27 13.37 9.63 7.15; H28 14.95 8.19 8.24; H29 14.42 7.10 9.54; H30 13.82 6.90 7.89; H31 12.55 7.55 10.55"}, {"state": "ZnF₂", "formula": "ZnF₂", "bonded_neighbours_Å": {"Zn1": "F3 1.71, F2 1.71"}, "bader_charges_e": {"Zn1": 1.36, "F3": -0.68}}]}, "run_times": ["r²SCAN+rVV10 relaxation in our DFT code, with the learned potential PET-MAD choosing the steps, 19 runs (141 to 172 atoms): 41 to 380 s each on 16 vCPUs (AMD EPYC, AMD EPYC 9755, Intel Xeon, Intel Xeon 6975P-C).", "r²SCAN+rVV10 single point in our DFT code, with a search for lower electronic states, 19 runs (141 to 172 atoms): 67 to 406 s each on 16 vCPUs (AMD EPYC, AMD EPYC 9755, Intel Xeon, Intel Xeon 6975P-C).", "search for low forms with the learned potential PET-MAD and D3(BJ), 8 runs (141 to 172 atoms): 1,635 to 10,118 s each on 16 vCPUs (AMD EPYC, Intel Xeon).", "search for low forms with the learned potential PET-MAD and D3(BJ) (144 atoms): 1,918 s on 32 vCPUs (AMD EPYC).", "rev-vdW-DF2 single point in our DFT code, with a search for lower electronic states, 5 runs (141 to 172 atoms): 48 to 157 s each on 16 vCPUs (AMD EPYC, AMD EPYC 9755, Intel Xeon 6975P-C).", "RPBE single point in our DFT code, with a search for lower electronic states, 5 runs (141 to 172 atoms): 33 to 117 s each on 16 vCPUs (AMD EPYC, AMD EPYC 9755, AMD EPYC 9R45).", "HSE06-D3(BJ) single point in our DFT code, with a search for lower electronic states (144 atoms): 15 s on one H200.", "ωB97M-V single point in our DFT code, with a search for lower electronic states (144 atoms): 29 s on one H200.", "HSE06-D3(BJ) single point in our DFT code, with a search for lower electronic states, 2 runs (158 to 172 atoms): 20 to 22 s each on one H100.", "ωB97M-V single point in our DFT code, with a search for lower electronic states, 2 runs (158 to 172 atoms): 39 to 41 s each on one H100.", "search for a molecule's low forms with the learned potential OrbMol-v2, 4 runs (2 to 31 atoms): 10 to 118 s each on 8 vCPUs (AMD EPYC, Intel Xeon).", "r²SCAN+rVV10 relaxation of a molecule in our DFT code, with the learned potential OrbMol-v2 choosing the steps, 4 runs (2 to 31 atoms): 12 to 92 s each on 16 vCPUs (AMD EPYC, Intel Xeon).", "r²SCAN+rVV10 single point of a molecule in our DFT code, with a search for lower electronic states, 3 runs (2 to 16 atoms): 30 to 53 s each on 8 vCPUs (AMD EPYC).", "rev-vdW-DF2 single point of a molecule in our DFT code, with a search for lower electronic states, 3 runs (2 to 16 atoms): 16 to 33 s each on 8 vCPUs (AMD EPYC).", "RPBE single point of a molecule in our DFT code, with a search for lower electronic states, 3 runs (2 to 16 atoms): 9 to 18 s each on 8 vCPUs (AMD EPYC).", "HSE06-D3(BJ) single point of a molecule in our DFT code, with a search for lower electronic states, 2 runs (16 to 31 atoms): 11 to 19 s each on one H200.", "ωB97M-V single point of a molecule in our DFT code, with a search for lower electronic states, 2 runs (16 to 31 atoms): 20 to 23 s each on one H200.", "HSE06-D3(BJ) single point of a molecule in our DFT code, with a search for lower electronic states, 2 runs (2 to 3 atoms): 19 to 22 s each on 8 vCPUs (AMD EPYC).", "ωB97M-V single point of a molecule in our DFT code, with a search for lower electronic states, 2 runs (2 to 3 atoms): 60 to 66 s each on 8 vCPUs (AMD EPYC).", "HSE06-D3(BJ) single point in our DFT code, with a search for lower electronic states, 2 runs (141 atoms): 345 to 509 s each on 16 vCPUs (AMD EPYC, Intel Xeon).", "ωB97M-V single point in our DFT code, with a search for lower electronic states, 2 runs (141 atoms): 937 to 1,202 s each on 16 vCPUs (AMD EPYC).", "r²SCAN+rVV10 single point of a molecule in our DFT code, with a search for lower electronic states (31 atoms): 89 s on 16 vCPUs (AMD EPYC).", "rev-vdW-DF2 single point of a molecule in our DFT code, with a search for lower electronic states (31 atoms): 66 s on 16 vCPUs (AMD EPYC).", "RPBE single point of a molecule in our DFT code, with a search for lower electronic states (31 atoms): 47 s on 16 vCPUs (AMD EPYC)."]}